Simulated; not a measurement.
{"series": "A molecule parts over two of the surface's atoms (the proton's relay: none; the surface: GaN(10-10), with one F on each top Ga and one H on each top N; the site: 1; the cation's halogens: F; the atoms to which its halves are drawn: Ga and N)", "what_changes": "the etchant", "about": "These values are gathered from the members' own records, and the series may have further members that aren't given here. A pair of members is compared in the methods that have both. The methods disagree on it if two put it in opposite orders, each by more than any stated margin, and it's otherwise too close to tell if one is within that margin. Signs are counted likewise. A percentage is null where the mean size is within the margin. Agreement between methods doesn't show that they're right.", "quantities": [{"quantity": "the barrier from the lowest earlier minimum on the surface to the saddle, in eV", "methods_and_checks": ["Plane-wave PAW DFT on slabs in VASP 6.6.1, with no zero-point terms. A learned potential proposed the structures, r²SCAN+rVV10 converged them, and any other method is a single point on those. This sort of step hasn't been checked against measurements. Where 17 saddles from the same search were set against experiments, mostly for small molecules on silicon and metals, r²SCAN+rVV10's energy from the gas was off by 0.38 eV on average (70% of their mean size), and too low in 16. These checks, and any counts of repeated searches, are from calculations in our DFT code, another code. The quickest 26 of 28 steps that were searched afresh in both codes had the same sort of outcome, though in one a search found only a part of the path. Their r²SCAN+rVV10 barriers and other energies differed by a mean 0.018 eV (under 2%), and by at most 0.05 eV but for two reaction energies (0.13 and 0.28 eV), whose searches probably found different products. The other 2 weren't compared. RPBE has no dispersion term, so can put a state that dispersion binds, as it does a large adsorbed molecule, far too high. The methods' agreement is therefore also counted without it."], "members": [{"member": "HCl", "note": "Its own record lists a doubt.", "r²SCAN+rVV10": 2.45, "HSE06-D3(BJ)": 2.62, "rev-vdW-DF2": 2.49, "RPBE": 2.88}, {"member": "HF", "note": "Its own record lists a doubt. Its path starts after some of the surface's atoms have changed their bonds, whose barrier wasn't calculated.", "r²SCAN+rVV10": 1.72, "HSE06-D3(BJ)": 1.95, "rev-vdW-DF2": 1.83, "RPBE": 2.13}], "agreement": {"margin": 0.03, "all methods but RPBE": {"on_each_member's_sign": {"agree": 2, "disagree": 0}, "on_each_pair's_order": {"agree": 1, "disagree": 0}}, "all methods": {"on_each_member's_sign": {"agree": 2, "disagree": 0}, "on_each_pair's_order": {"agree": 1, "disagree": 0}}, "HSE06-D3(BJ) against r²SCAN+rVV10": {"on_each_member's_sign": {"agree": 2, "disagree": 0}, "on_each_pair's_order": {"agree": 1, "disagree": 0}, "mean_difference": 0.2, "mean_absolute_difference_as_percent_of_the_mean_size": 9.6, "mean_absolute_difference_in_changes_between_members_as_percent_of_their_mean_size": 8.2}, "rev-vdW-DF2 against r²SCAN+rVV10": {"on_each_member's_sign": {"agree": 2, "disagree": 0}, "on_each_pair's_order": {"agree": 1, "disagree": 0}, "mean_difference": 0.075, "mean_absolute_difference_as_percent_of_the_mean_size": 3.6, "mean_absolute_difference_in_changes_between_members_as_percent_of_their_mean_size": 9.6}, "RPBE against r²SCAN+rVV10": {"on_each_member's_sign": {"agree": 2, "disagree": 0}, "on_each_pair's_order": {"agree": 1, "disagree": 0}, "mean_difference": 0.42, "mean_absolute_difference_as_percent_of_the_mean_size": 20.1, "mean_absolute_difference_in_changes_between_members_as_percent_of_their_mean_size": 2.7}}}, {"quantity": "the largest rise on the whole way from the reactants to the products, any desorption included, in eV", "methods_and_checks": ["Plane-wave PAW DFT on slabs in VASP 6.6.1, with no zero-point terms. A learned potential proposed the structures, r²SCAN+rVV10 converged them, and any other method is a single point on those. This sort of step hasn't been checked against measurements. Where 17 saddles from the same search were set against experiments, mostly for small molecules on silicon and metals, r²SCAN+rVV10's energy from the gas was off by 0.38 eV on average (70% of their mean size), and too low in 16. These checks, and any counts of repeated searches, are from calculations in our DFT code, another code. The quickest 26 of 28 steps that were searched afresh in both codes had the same sort of outcome, though in one a search found only a part of the path. Their r²SCAN+rVV10 barriers and other energies differed by a mean 0.018 eV (under 2%), and by at most 0.05 eV but for two reaction energies (0.13 and 0.28 eV), whose searches probably found different products. The other 2 weren't compared. RPBE has no dispersion term, so can put a state that dispersion binds, as it does a large adsorbed molecule, far too high. The methods' agreement is therefore also counted without it."], "members": [{"member": "HCl", "note": "Its own record lists a doubt.", "r²SCAN+rVV10": 2.45, "HSE06-D3(BJ)": 2.62, "rev-vdW-DF2": 2.49, "RPBE": 2.88}, {"member": "HF", "note": "Its own record lists a doubt. Its path starts after some of the surface's atoms have changed their bonds, whose barrier wasn't calculated.", "r²SCAN+rVV10": 1.72, "HSE06-D3(BJ)": 1.95, "rev-vdW-DF2": 1.83, "RPBE": 2.13}], "agreement": {"margin": 0.03, "all methods but RPBE": {"on_each_member's_sign": {"agree": 2, "disagree": 0}, "on_each_pair's_order": {"agree": 1, "disagree": 0}}, "all methods": {"on_each_member's_sign": {"agree": 2, "disagree": 0}, "on_each_pair's_order": {"agree": 1, "disagree": 0}}, "HSE06-D3(BJ) against r²SCAN+rVV10": {"on_each_member's_sign": {"agree": 2, "disagree": 0}, "on_each_pair's_order": {"agree": 1, "disagree": 0}, "mean_difference": 0.2, "mean_absolute_difference_as_percent_of_the_mean_size": 9.6, "mean_absolute_difference_in_changes_between_members_as_percent_of_their_mean_size": 8.2}, "rev-vdW-DF2 against r²SCAN+rVV10": {"on_each_member's_sign": {"agree": 2, "disagree": 0}, "on_each_pair's_order": {"agree": 1, "disagree": 0}, "mean_difference": 0.075, "mean_absolute_difference_as_percent_of_the_mean_size": 3.6, "mean_absolute_difference_in_changes_between_members_as_percent_of_their_mean_size": 9.6}, "RPBE against r²SCAN+rVV10": {"on_each_member's_sign": {"agree": 2, "disagree": 0}, "on_each_pair's_order": {"agree": 1, "disagree": 0}, "mean_difference": 0.42, "mean_absolute_difference_as_percent_of_the_mean_size": 20.1, "mean_absolute_difference_in_changes_between_members_as_percent_of_their_mean_size": 2.7}}}, {"quantity": "the saddle's energy from the gas, in eV", "methods_and_checks": ["Plane-wave PAW DFT on slabs in VASP 6.6.1, with no zero-point terms. A learned potential proposed the structures, r²SCAN+rVV10 converged them, and any other method is a single point on those. This sort of step hasn't been checked against measurements. Where 17 saddles from the same search were set against experiments, mostly for small molecules on silicon and metals, r²SCAN+rVV10's energy from the gas was off by 0.38 eV on average (70% of their mean size), and too low in 16. These checks, and any counts of repeated searches, are from calculations in our DFT code, another code. The quickest 26 of 28 steps that were searched afresh in both codes had the same sort of outcome, though in one a search found only a part of the path. Their r²SCAN+rVV10 barriers and other energies differed by a mean 0.018 eV (under 2%), and by at most 0.05 eV but for two reaction energies (0.13 and 0.28 eV), whose searches probably found different products. The other 2 weren't compared. RPBE has no dispersion term, so can put a state that dispersion binds, as it does a large adsorbed molecule, far too high. The methods' agreement is therefore also counted without it."], "members": [{"member": "HCl", "note": "Its own record lists a doubt.", "r²SCAN+rVV10": 1.96, "HSE06-D3(BJ)": 2.16, "rev-vdW-DF2": 2.08, "RPBE": 2.86}, {"member": "HF", "note": "Its own record lists a doubt. Its path starts after some of the surface's atoms have changed their bonds, whose barrier wasn't calculated.", "r²SCAN+rVV10": 1.09, "HSE06-D3(BJ)": 1.41, "rev-vdW-DF2": 1.31, "RPBE": 1.93}], "agreement": {"margin": 0.03, "all methods but RPBE": {"on_each_member's_sign": {"agree": 2, "disagree": 0}, "on_each_pair's_order": {"agree": 1, "disagree": 0}}, "all methods": {"on_each_member's_sign": {"agree": 2, "disagree": 0}, "on_each_pair's_order": {"agree": 1, "disagree": 0}}, "HSE06-D3(BJ) against r²SCAN+rVV10": {"on_each_member's_sign": {"agree": 2, "disagree": 0}, "on_each_pair's_order": {"agree": 1, "disagree": 0}, "mean_difference": 0.26, "mean_absolute_difference_as_percent_of_the_mean_size": 17.0, "mean_absolute_difference_in_changes_between_members_as_percent_of_their_mean_size": 13.8}, "rev-vdW-DF2 against r²SCAN+rVV10": {"on_each_member's_sign": {"agree": 2, "disagree": 0}, "on_each_pair's_order": {"agree": 1, "disagree": 0}, "mean_difference": 0.17, "mean_absolute_difference_as_percent_of_the_mean_size": 11.1, "mean_absolute_difference_in_changes_between_members_as_percent_of_their_mean_size": 11.5}, "RPBE against r²SCAN+rVV10": {"on_each_member's_sign": {"agree": 2, "disagree": 0}, "on_each_pair's_order": {"agree": 1, "disagree": 0}, "mean_difference": 0.87, "mean_absolute_difference_as_percent_of_the_mean_size": 57.0, "mean_absolute_difference_in_changes_between_members_as_percent_of_their_mean_size": 6.9}}}, {"quantity": "the adsorption energy, in eV", "methods_and_checks": ["Plane-wave PAW DFT on slabs in VASP 6.6.1, with no zero-point terms. A learned potential proposed the structures, r²SCAN+rVV10 converged them, and any other method is a single point on those. This sort of step hasn't been checked against measurements. Where 17 saddles from the same search were set against experiments, mostly for small molecules on silicon and metals, r²SCAN+rVV10's energy from the gas was off by 0.38 eV on average (70% of their mean size), and too low in 16. These checks, and any counts of repeated searches, are from calculations in our DFT code, another code. The quickest 26 of 28 steps that were searched afresh in both codes had the same sort of outcome, though in one a search found only a part of the path. Their r²SCAN+rVV10 barriers and other energies differed by a mean 0.018 eV (under 2%), and by at most 0.05 eV but for two reaction energies (0.13 and 0.28 eV), whose searches probably found different products. The other 2 weren't compared. RPBE has no dispersion term, so can put a state that dispersion binds, as it does a large adsorbed molecule, far too high. The methods' agreement is therefore also counted without it."], "members": [{"member": "HCl", "note": "Its own record lists a doubt.", "r²SCAN+rVV10": -0.48, "HSE06-D3(BJ)": -0.46, "rev-vdW-DF2": -0.41, "RPBE": -0.02}, {"member": "HF", "note": "Its own record lists a doubt. Its path starts after some of the surface's atoms have changed their bonds, whose barrier wasn't calculated.", "r²SCAN+rVV10": -0.63, "HSE06-D3(BJ)": -0.54, "rev-vdW-DF2": -0.51, "RPBE": -0.19}], "agreement": {"margin": 0.03, "all methods but RPBE": {"on_each_member's_sign": {"agree": 2, "disagree": 0}, "on_each_pair's_order": {"agree": 1, "disagree": 0}}, "all methods": {"on_each_member's_sign": {"agree": 1, "disagree": 0, "too_close_to_tell": 1}, "on_each_pair's_order": {"agree": 1, "disagree": 0}}, "HSE06-D3(BJ) against r²SCAN+rVV10": {"on_each_member's_sign": {"agree": 2, "disagree": 0}, "on_each_pair's_order": {"agree": 1, "disagree": 0}, "mean_difference": 0.055, "mean_absolute_difference_as_percent_of_the_mean_size": 9.9, "mean_absolute_difference_in_changes_between_members_as_percent_of_their_mean_size": 46.7}, "rev-vdW-DF2 against r²SCAN+rVV10": {"on_each_member's_sign": {"agree": 2, "disagree": 0}, "on_each_pair's_order": {"agree": 1, "disagree": 0}, "mean_difference": 0.095, "mean_absolute_difference_as_percent_of_the_mean_size": 17.1, "mean_absolute_difference_in_changes_between_members_as_percent_of_their_mean_size": 33.3}, "RPBE against r²SCAN+rVV10": {"on_each_member's_sign": {"agree": 1, "disagree": 0, "too_close_to_tell": 1}, "on_each_pair's_order": {"agree": 1, "disagree": 0}, "mean_difference": 0.45, "mean_absolute_difference_as_percent_of_the_mean_size": 81.1, "mean_absolute_difference_in_changes_between_members_as_percent_of_their_mean_size": 13.3}}}, {"quantity": "the reaction energy, in eV"}]}